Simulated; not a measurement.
{"formula": "Cu2CdSnTe2S2", "space_group": "Fmm2", "property": "point defect", "of": {"defect": "Cd vacancy"}, "method": {"name": "r²SCAN+rVV10 supercell at one k-point, searched from several starting structures in PBEsol, corrected for its size, and set against HSE06's band edges", "program": "VASP 6.6.1, with our DFT code for the band edges and the permittivity, and pydefect 0.10.1 for the correction", "known_error": "This sort of defect wasn't checked systematically, but donors' levels deeper than 0.1 eV were 0.4 eV from measured ones on average, and anion vacancies' 0.6 eV; formation energies were 0.5 eV off for Schottky and Frenkel pairs, nearly all in halides, and a like calculation of neutral oxygen vacancies was 0.8 eV off; those tests had no host whose gap r²SCAN closes."}, "notes": ["At a charge of 0 or above, the vacancy's holes can bond the anions around it in many ways. So further starting structures brought those anions together, or moved one towards the empty site. The most promising new structures, if any, were also relaxed in r²SCAN+rVV10, and count where it finds them clearly lower. A still lower one isn't ruled out.", "The remaining notes are on the crystal's structure and ground state.", "r²SCAN+rVV10 puts Cu's and Ag's filled d levels too high, so such a compound's gap is typically 0.6 to 1.1 eV too narrow, and can close."], "caution": "Some of these results are doubtful; see the notes after them.", "values": {"host_band_gap_eV": 0.56, "stable_charges": [0, -1, -2], "transition_levels": [{"charges": "0/-1", "above_valence_band_eV": 0.03, "below_conduction_band_eV": 0.53, "kind": "shallow acceptor"}, {"charges": "-1/-2", "above_valence_band_eV": 0.12, "below_conduction_band_eV": 0.44, "kind": "shallow acceptor"}], "formation_energy_with_fermi_level_at_valence_band_top_eV": {"0": 1.31, "-1": 1.34, "-2": 1.46}, "formation_energy_with_fermi_level_in_mid_gap_eV": 0.89, "growth_for_these_energies": {"favours_the_defect": "most", "chemical_potentials_from_elements_at_0_K_eV": {"Cd": -0.96}, "in_equilibrium_with": ["the phases into which the crystal would decompose, in its place", "solid CdTe from the Materials Project", "solid SnTe from the Materials Project", "solid Sn₄Te₅ (structure by analogy)"]}, "opposite_growth": {"chemical_potentials_from_elements_at_0_K_eV": {"Cd": -0.81}, "in_equilibrium_with": ["the phases into which the crystal would decompose, in its place", "elemental Cu", "solid CdTe from the Materials Project", "solid SnTe from the Materials Project", "solid Cu₅Sn₂Te₇ from the Materials Project"], "adds_to_formation_energy_eV": 0.15}}, "structure": {"cell": {"a": 8.31, "b": 8.333, "c": 11.581}, "sites": [["Cu", "8b", 0.25, 0.25, 0], ["Cd", "4a", 0, 0, 0.2059], ["Sn", "4a", 0, 0, 0.7189], ["Te", "8c", 0, 0.247, 0.3694], ["S", "8d", 0.2372, 0, 0.5879]], "relaxed_in": "r²SCAN+rVV10", "starting_structure": "a calculated one from the Open Quantum Materials Database"}, "ground_state": {"method": "r²SCAN+rVV10", "program": "our DFT code", "energy_above_hull_meV_per_atom": 58, "magnetic_order": "none"}, "notes_on_the_results": {"notes": ["Charges from +2 to −2 were calculated, in a supercell of 48 atoms whose images lie 11.0 Å apart. There, at one mean-value k-point, away from Γ, VASP relaxed 16 defect structures with PBEsol, and then, with r²SCAN+rVV10, the best at each charge that the defect held. A relaxation stops, often at its first step in the second functional, once it is predicted to gain under 4 meV more in the first or 8 meV in the second, and that gain is counted. One that runs out of steps may have up to 50 meV left. The size correction (after Kumagai and Oba) uses a static permittivity of 12.0 to 13.9 by axis, from our DFT code's perturbation theory with r²SCAN. That functional gives this crystal a direct gap of only 0.06 eV, so the permittivity is a rough one, from a coarse k-mesh that avoids the points of high symmetry.", "Aligned by the mean electrostatic potential, HSE06's valence-band top lies 0.43 eV below r²SCAN+rVV10's, and its conduction-band bottom 0.09 eV above r²SCAN+rVV10's, whose gap is 0.04 eV with the supercell's settings. Since its bands meet or nearly do, r²SCAN+rVV10's edges needn't be the same states as HSE06's, so whatever rests on them is rough. Spin–orbit coupling is left out, and may narrow that gap by up to a few tenths of an eV. Unless it is said below, a deep level stays put while those edges move, so its depth changes by that edge's shift.", "The level (0/−1) is shallow: no deeper state of its hole was found by a search that began in PBEsol, and a hydrogen-like model with a calculated band mass of 0.37 free-electron masses binds it by roughly 0.03 eV. The level (−1/−2) is shallow: no deeper state of its hole was found by a search that began in PBEsol, and a hydrogen-like model with a calculated band mass of 0.37 free-electron masses binds it by roughly 0.12 eV.", "At a charge of −2, its 2 nearest S (at first 2.58 Å away) move about 0.05 Å inwards, and its 2 nearest Te (at first 2.80 Å away) move about 0.35 Å inwards.", "At a charge of 0 it or the atoms near it can rearrange, but the best such structure that was found misses being stable by 0.11 eV where it comes nearest: one Te atom nearby moves 1.1 Å towards the site, and then has 1 S at 2.54 Å, 1 Cu at 2.62 Å, 1 Sn at 2.84 Å and 1 Te at 3.39 Å.", "These energies put the crystal 58 meV per atom above its competing phases of other formulas, so it is taken as level with them, which narrows the chemical potentials' range or fixes them.", "No growth is in equilibrium with so unstable a crystal. Its own atoms' chemical potentials are on average 0.06 eV higher than those that are used, and one element's may be many times that, which would shift the formation energies, but not the levels.", "With so narrow a gap in r²SCAN the bands are far from parabolic, so the band mass is rough, and so is a shallow level's depth. Only the nearest neighbours are listed, so longer bonds may be left out."]}, "run_times": {"this_property": ["Our DFT code, r²SCAN single point, 2 runs (8 atoms): 5 s (4×4×4 k-mesh) and 51 s (432 k-points) on 4 vCPUs.", "Our DFT code, r²SCAN single point with band energies, 4 runs (8 atoms): from 8 s (5×5×5 k-mesh, bands at 4 k-points) to 50 s (245 k-points, bands at 183 k-points) on 4 vCPUs, summing to 96 s.", "Our DFT code, HSE06 single point with band energies, 2 runs (8 atoms, 75 k-points): 56 s (bands at 4 k-points) and 86 s (bands at 2 k-points) on 16 vCPUs.", "Our DFT code, HSE06 single point (8 atoms, 75 k-points): 65 s on 16 vCPUs (Intel Xeon).", "Our DFT code, r²SCAN DFPT permittivity and Born charges with their ground state (8 atoms, 45 k-points): 9.7 min on 4 vCPUs (Intel Xeon Platinum 8488C).", "Our DFT code, r²SCAN DFPT Γ-point phonons with their ground state (8 atoms, 45 k-points): 7.8 min on 16 vCPUs (AMD EPYC).", "pydefect, finite-size charge corrections, 11 runs: 2 to 3 s each on 4 vCPUs, summing to 26 s.", "Its runs, timed or not, include those on the perfect crystal, and any on an element, but not those behind its hull of competing phases."]}}